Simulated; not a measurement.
{"formula": "Hf3NbGa2", "space_group": "Cmmm", "property": "Bader charges", "method": {"name": "r²SCAN, with Bader's analysis of the density", "program": "our DFT code", "known_error": "In our tests on over 100 crystals, our DFT code's and VASP's mean charges of an element differed by 0.01 e in the median, and by about 0.3 e at most, in perchlorates, where our DFT code's match a calculation with all the electrons."}, "notes": ["A Bader charge is not an oxidation state: in a salt it's usually smaller, and in an alloy it also counts how the atoms share the space.", "Our own script averages the atoms' charges, and gives any maximum of the density on a bond between two like atoms of a non-metal or metalloid to those atoms.", "Electrons between the atoms, as in an electride, count as an atom's unless the density has a maximum there.", "The values leave out spin–orbit coupling."], "values": {"mean_charges_e": {"Hf": 0.96, "Nb": -0.3, "Ga": -1.29}, "mean_basin_volumes_Å3": {"Hf": 16.6, "Nb": 19.9, "Ga": 21.3}}, "structure": {"cell": {"a": 4.413, "b": 13.885, "c": 3.668}, "sites": [["Hf", "2a", 0, 0, 0], ["Hf", "4i", 0, 0.3289, 0], ["Nb", "2c", 0.5, 0, 0.5], ["Ga", "4j", 0, 0.1545, 0.5]], "relaxed_in": "r²SCAN", "starting_structure": "a calculated one from the Alexandria database"}, "ground_state": {"method": "r²SCAN", "program": "our DFT code", "energy_above_hull_meV_per_atom": 79, "magnetic_order": "none"}, "run_times": {"this_property": ["Our DFT code, r²SCAN single point with Bader charges (6 atoms, 792 k-points): 35 s on 4 vCPUs (AMD EPYC)."]}}